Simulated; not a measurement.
{"title": "Selective deposition: MoF₆ [molybdenum hexafluoride] on a layer of the inhibitor SiMe₃(NMe₂) [(dimethylamino)trimethylsilane] on amorphous SiO₂ with 4.1 OH per nm²", "layer": {"each_molecule_binds_by": "SiMe₃(NMe₂) + H* → SiC₃H₉* + C₂H₇N", "molecules_in_the_full_cell": 4, "molecules_per_nm2": 2.8, "note": "The layer is taken as given here, whether or not it would form and last at a process's temperature."}, "notation": "A star marks what is bound to the surface, and an inhibitor's group is written as its formula in square brackets.", "series": [{"series": "Selective deposition: MoF₆ [molybdenum hexafluoride] on a layer of SiMe₃(NMe₂) [(dimethylamino)trimethylsilane] on each surface", "what_changes": "the surface"}, {"series": "Selective deposition: each precursor on a layer of SiMe₃(NMe₂) [(dimethylamino)trimethylsilane] on amorphous SiO₂ with 4.1 OH per nm²", "what_changes": "the precursor"}, {"series": "Selective deposition: MoF₆ [molybdenum hexafluoride] on a layer of each inhibitor on amorphous SiO₂ with 4.1 OH per nm²", "what_changes": "the inhibitor"}], "method": {"slab": "The slab was cut from a glass that the learned potential PET-MAD-S 1.6 quenched from the melt, and that r²SCAN+rVV10 relaxed to zero stress. Its lower part is held, and the cut bonds there are capped with H or OH. That potential chose which silanols to condense, and annealed the top, and r²SCAN+rVV10 then chose among several forms. Learned potentials proposed the layer's packing. For this record DFT relaxed all but the 34 held atoms of the slab's 149 (Si₃₃C₁₂H₄₄O₆₀), in a periodic cell of 12.05 by 12.04 Å at 91° (1.45 nm²) that is 30 Å high. Those atoms and that height are the full layer's.", "dft": "Plane-wave PAW DFT, with a cutoff of 570 eV (around which the plane waves fade out), the Γ point alone, Gaussian smearing of 0.01 eV and a dipole correction. Each gas is one molecule in a box, at the same cutoff. Structures were converged on r²SCAN+rVV10's own forces, to 0.05 eV/Å, or at worst 0.1, unless a doubt says otherwise, by our optimiser, in which a learned potential only chooses the next point. Each energy is then a single point with a search for lower electronic states, magnetic ones included. The values in HSE06-D3(BJ), optB88-vdW and rev-vdW-DF2 are such single points on r²SCAN+rVV10's structures, and not those methods' own minima or saddles.", "search": "The structures were proposed by the potential PET-MAD (PET-MAD-S 1.6, learned from r²SCAN without spin), with D3(BJ) added. For binding, the whole precursor was dropped on the layer from up to 32 starts, and the lowest were briefly annealed with the layer. A reaction's own start counts as bound too, unless the potential's way in to it has a hump that would hinder it. A lower start behind such a hump is noted, or listed as a reaction if it binds by over 1.8 eV. Each search's energies count from the lowest, in DFT, of a few forms of the layer alone, among them any lower one that it had itself made. These reactions were searched, unless a note says otherwise: up to three sorts with the face itself, at the roomiest places that the layer leaves, and the likeliest of a few sorts of attack on the inhibitor. For each, the precursor was lowered into the layer from up to 32 starts, held with its bonds half made, and annealed. The lowest structures were climbed to saddles, or scanned along those bonds. Where the top was low, the precursor was also drawn back out by stages, to look for a higher point on its way in. DFT then converged the best path's top and its products, but didn't follow the path between them. A saddle has a negative curvature in DFT along the reacting bonds, and may have soft unstable motions besides. Where none was reached, the top is a structure that springs held, without the springs' energy, which can lie above or below the true saddle. Where the way in has a top too, the values are for the one whose free energy at 500 K is estimated to be higher, and each rate takes whichever is higher by its own method and temperature. A second learned potential also annealed some of the best structures, and its structure is used where DFT found that clearly lower. Where that had lowered a saddle much, its products were also relaxed from there, and are given if they're clearly lower. A lower pose or path, or another reaction altogether, may exist.", "states": "All of these are r²SCAN+rVV10's, unless a key names another method. An atom's number is its place in the cell, and a bonded neighbour is any atom within about 1.3 times the sum of the covalent radii, which at a saddle can be a mere contact. Energies count from the surface before the step, with any arriving gas far away. A slab's gap and edges are those of the whole thin slab at its k-points, surface states and underside included, so they aren't the material's own. The dipole is the whole cell's, and is positive where its positive end is on top. The room above a site is the mean distance to the inhibitors' nearest heavy atom from points 1.5, 3 and 4.5 Å above it, each counted up to 6 Å. Positions are those of the precursor and the atoms that hold it, with the vacuum along +z.", "rates": "Rates are by transition-state theory, from each named method's energies on r²SCAN+rVV10's structures, with a value for each temperature. The spread is the range of the methods' logarithms. rev-vdW-DF2 and optB88-vdW are close kin, so their agreement shows little. Gases are ideal, with their translation, rigid rotation, symmetry number and spin. Calculated vibrations are r²SCAN+rVV10's harmonic ones, of the whole molecule and of the surface's light atoms that it engages. A small imaginary one counts as real, and any under 50 cm⁻¹ is raised to that. Estimated vibrations come from a rule of ours, which turns a gas's rigid motions into soft vibrations and is fitted to calculated ones, so their prefactors are only typical ones. On 919 calculated states, most of them outside that fit, it misses the free energy's thermal part by 12% on average (about 13-fold in a rate at 280 °C), and by far more with bulky ligands, so it's shifted to match a like calculated state where there is one. Every site is taken to cover 0.2 nm², to match the calculated one, to ignore its neighbours and to trap each molecule that strikes it while it's empty. Desorption follows from that by detailed balance. “At once” marks a constant over kT/h, about 10¹³ s⁻¹, where this theory fails and no spread is given. A reaction's rate is how fast an unreacted site is converted for good, if that were its only reaction. A product can fall back until its by-product leaves, or until a further step uses it up, which is assumed to take a second. Only the time that a site spends unreacted is counted, so a rate can exceed that step's. The rate includes the wait for a molecule, so it can't exceed the collisions, and methods that all reach that limit may still differ on the barrier. Tunnelling, other conformers and a weakly bound molecule's free gliding are left out, so the spread isn't the whole error. These are single steps on an ideal face, and not rates of growth."}, "known_errors": ["This method's transition states missed our check against measurements: r²SCAN+rVV10 put 18 of 19, mostly of small molecules on silicon and metals, lower against the gas than experiments do, and was off by 0.38 eV on average (76% of their mean size, or 3.7 decades in a rate at 250 °C), and rev-vdW-DF2 by 0.30 eV (59%). A second check judged r²SCAN+rVV10's mean errors by pass marks that we fixed beforehand. Its measurements are mostly of small molecules, and its desorptions mostly of weakly bound ones, near 200 K. The 55 free-energy barriers to desorption from metals were 22% off, mostly too high, which passes, but is no better than guessing one value for all (rev-vdW-DF2 was 30% off, mostly too low, and misses). Without Au and Ag r²SCAN+rVV10's error is 32%, which would miss. The 31 on bare oxides and graphite were 18% off, which passes (rev-vdW-DF2 was 29% off, and misses). The 20 prefactors of desorption were 1.5 decades off, mostly too high, which only just passes, but is no better than guessing one value for all. The 16 free-energy barriers to a first reaction on metals were 26% off, mostly too low, which misses (rev-vdW-DF2 was 26% off, mostly too low, and misses). The 14 free-energy barriers to a layer's decomposition on metals were 51% off, mostly too high, which misses, and is no better than guessing one value for all (rev-vdW-DF2 was 50% off, and misses). The worst was four times too high, in a perfect layer that left its fragments no free site, and 3 more layers gave no value. The 10 chances that a precursor reacts at a collision were 4.2 decades off, too high in 8, which misses, and is no better than guessing one value for all (rev-vdW-DF2 was 4.0 decades off, too high in 8, and misses). About half of those references are our estimates from the dose that saturates a face, whereas the calculation is for its best site. The 12 chances that H₂ or CH₄ reacts at a collision with a metal were 1.6 decades off, too high in 12, which passes (rev-vdW-DF2 was 1.0 decades off, too high in 10, and passes). The 43 full layers' densities were 27% off, which misses. On metals the outcome was right for 42 of 43 molecules that react on heating, and 18 of 27 that leave whole, which misses. Another 5 of its slowest cases hadn't ended. No rate was checked for a precursor of Mo, Ru or Hf, on a native oxide, or for any precursor on a layer.", "The layer is one packing in a small periodic cell, on an ideal slab, and a missing molecule repeats in every cell. A real layer has a range of gaps, and boundaries and dirt, and can spread aside to make room. A co-reactant can also change it, as by hydrolysing a silane's remaining ligands. So these numbers don't say whether a real film grows. No barrier in a layer has been checked against a measurement.", "Forty cases on layers were searched again, from another seed and with twice the effort. In r²SCAN+rVV10, 76 bound states moved by 0.06 eV on average (5% of the binding), and three were lower by 0.2 to 0.9 eV. 126 reactions' tops moved by 0.15 eV (13% of their mean distance from the gas's level): 12 were lower by 0.2 to 1.3 eV, and 14 higher by 0.2 to 1.0. So the fastest rate at 250 °C moved over a hundredfold on 17 of 75 faces. Both searches share their potentials and their rules for sites, and can miss the same path.", "Outside the rates, energies are electronic ones, extrapolated to no smearing, with no zero-point, thermal or entropy terms and no spin–orbit coupling. They hold for this slab and coverage, and the slab's size wasn't varied for this case.", "These are calculated steps on ideal slabs, and no forecast of whether or where a film grows, even where the methods agree. A rule that we built on such steps called 22 of 50 published cases of selective deposition rightly (44%), where always saying “no selectivity” gets 25.", "The SiO₂ slab isn't in its lowest form. The values here count from the slab as it was prepared, unless they say otherwise."], "doubts": ["This is one patch of 1.5 nm² of one glass, whose sites differ from each other and from other patches'. It has strained small rings, and hollows about 5 Å deep."], "on_the_full_layer": {"the_layer_alone": {"room_above_the_roomiest_site_Å": 3.2, "gap_eV": {"r²SCAN+rVV10": 5.7, "HSE06-D3(BJ)": 6.59}, "band_edges_from_the_vacuum_eV": {"r²SCAN+rVV10": {"highest_filled": -6.93, "lowest_empty": -1.22}, "HSE06-D3(BJ)": {"highest_filled": -7.57, "lowest_empty": -0.97}}, "dipole_e_Å": 0.06}, "binding": {"value": {"quantity": "adsorption energy of the whole precursor, which is negative where it binds", "eV": {"r²SCAN+rVV10": -0.36, "HSE06-D3(BJ)": -0.37, "optB88-vdW": -0.45, "rev-vdW-DF2": -0.27}, "agreement": "The slab's 4 methods with dispersion agree on the sign, and span 0.18 eV, or 50% of r²SCAN+rVV10's value."}, "held_by": "no bond or hydrogen bond, going by distances", "shortest_distances_Å": {"its F to an inhibitor's H": 2.56}, "height_of_its_Mo_above_the_undisturbed_layer's_highest_heavy_atom_Å": 1.1, "bader_charge_of_the_bound_molecule_e": -0.06}, "reactions": [{"sort": "exchange of its F with the face's O–H", "equation": "O–H* + MoF₆ → O–MoF₅* + HF", "outcome": "DFT converged a saddle, which in the learned potential leads from the whole precursor to the products. On the way in between the inhibitors, the potential found no hump that lay above both its own top of the reaction and a level 1.1 eV under the gas.", "values": [{"quantity": "energy of the saddle, from the layer and the gas apart", "eV": {"r²SCAN+rVV10": 1.42, "HSE06-D3(BJ)": 1.74, "optB88-vdW": 1.48, "rev-vdW-DF2": 1.71}, "agreement": "The slab's 4 methods with dispersion agree on the sign, and span 0.32 eV, or 23% of r²SCAN+rVV10's value."}, {"quantity": "barrier, from the bound precursor to the saddle", "eV": {"r²SCAN+rVV10": 1.78, "HSE06-D3(BJ)": 2.11, "optB88-vdW": 1.93, "rev-vdW-DF2": 1.98}, "agreement": "The slab's 4 methods with dispersion span 0.33 eV, or 19% of r²SCAN+rVV10's value."}, {"quantity": "reaction energy with all the products on the surface, from the layer and the gas apart", "eV": {"r²SCAN+rVV10": 0.43, "HSE06-D3(BJ)": 0.51, "optB88-vdW": 0.35, "rev-vdW-DF2": 0.65}, "agreement": "The slab's 4 methods with dispersion agree on the sign, and span 0.30 eV, or 70% of r²SCAN+rVV10's value."}, {"quantity": "reaction energy with its last product in the gas, from the layer and the gas apart", "eV": {"r²SCAN+rVV10": 0.8, "HSE06-D3(BJ)": 0.8, "optB88-vdW": 0.74, "rev-vdW-DF2": 0.96}, "agreement": "The slab's 4 methods with dispersion agree on the sign, and span 0.22 eV, or 27% of r²SCAN+rVV10's value."}], "states": [{"state": "the reaction's top", "energy_eV": 1.42, "lengths_Å": {"H93–F152": 1.05, "Mo150–O92": 2.02, "O92–H93": 1.31, "Mo150–F152": 2.24}, "height_of_its_Mo_above_the_undisturbed_layer's_highest_heavy_atom_Å": -0.7, "bonded_neighbours_Å": {"O92": "Si72 1.67, Mo150 2.02", "H93": "F152 1.05", "Mo150": "F155 1.82, F154 1.83, F151 1.84, F156 1.85, F153 1.87, F152 2.24, O92 2.02", "F152": "H93 1.05, Mo150 2.24"}, "bader_charges_e": {"O92": -1.35, "H93": 0.71, "Mo150": 3.16, "F152": -0.71}, "gap_eV": {"r²SCAN+rVV10": 1.15, "HSE06-D3(BJ)": 1.98}, "dipole_e_Å": -0.21}, {"state": "the products on the surface", "energy_eV": 0.43, "lengths_Å": {"H93–F152": 0.94, "Mo150–O92": 1.84, "O92–H93": 3.26, "Mo150–F152": 4.38}, "height_of_its_Mo_above_the_undisturbed_layer's_highest_heavy_atom_Å": -0.8, "bonded_neighbours_Å": {"O92": "Si72 1.69, Mo150 1.84", "H93": "F152 0.94", "Mo150": "F156 1.83, F155 1.83, F154 1.84, F151 1.86, F153 1.88, O92 1.84", "F152": "H93 0.94"}, "bader_charges_e": {"O92": -1.22, "H93": 0.73, "Mo150": 3.16, "F152": -0.76}, "gap_eV": {"r²SCAN+rVV10": 1.45, "HSE06-D3(BJ)": 2.31}, "dipole_e_Å": -0.41}, {"state": "the surface without what leaves", "energy_eV": 0.8, "lengths_Å": {"Mo150–O92": 1.85}, "height_of_its_Mo_above_the_undisturbed_layer's_highest_heavy_atom_Å": -0.8, "bonded_neighbours_Å": {"O92": "Si72 1.70, Mo150 1.85", "Mo150": "F155 1.83, F156 1.83, F154 1.84, F151 1.86, F153 1.87, O92 1.85"}, "bader_charges_e": {"O92": -1.22, "Mo150": 3.16}, "gap_eV": {"r²SCAN+rVV10": 1.46, "HSE06-D3(BJ)": 2.32}, "dipole_e_Å": -0.23}]}, {"sort": "scission of its Mo–F bond", "equation": "MoF₆ → MoF₅* + F*"}, {"sort": "an attack across the Si–O bond that anchors the inhibitor", "equation": "O–[C₃H₉Si]* + MoF₆ → O–MoF₅* + [C₃H₉Si]F", "outcome": "DFT converged a saddle, which in the learned potential leads from the whole precursor to the products. On the way in between the inhibitors, the potential found no hump that lay above both its own top of the reaction and a level 1.1 eV under the gas.", "values": [{"quantity": "energy of the saddle, from the layer and the gas apart", "eV": {"r²SCAN+rVV10": 1.3, "HSE06-D3(BJ)": 1.63, "optB88-vdW": 1.35, "rev-vdW-DF2": 1.61}, "agreement": "The slab's 4 methods with dispersion agree on the sign, and span 0.33 eV, or 25% of r²SCAN+rVV10's value."}, {"quantity": "barrier, from the bound precursor to the saddle", "eV": {"r²SCAN+rVV10": 1.66, "HSE06-D3(BJ)": 2.01, "optB88-vdW": 1.8, "rev-vdW-DF2": 1.88}, "agreement": "The slab's 4 methods with dispersion span 0.35 eV, or 21% of r²SCAN+rVV10's value."}, {"quantity": "reaction energy with all the products on the surface, from the layer and the gas apart", "eV": {"r²SCAN+rVV10": -0.53, "HSE06-D3(BJ)": -0.49, "optB88-vdW": -0.58, "rev-vdW-DF2": -0.25}, "agreement": "The slab's 4 methods with dispersion agree on the sign, and span 0.33 eV, or 62% of r²SCAN+rVV10's value."}, {"quantity": "reaction energy with its last product in the gas, from the layer and the gas apart", "eV": {"r²SCAN+rVV10": -0.23, "HSE06-D3(BJ)": -0.16, "optB88-vdW": -0.07, "rev-vdW-DF2": -0.11}, "agreement": "The slab's 4 methods with dispersion agree on the sign, and span 0.16 eV, or 70% of r²SCAN+rVV10's value."}], "states": [{"state": "the reaction's top", "energy_eV": 1.3, "lengths_Å": {"Si111–F151": 1.99, "Mo150–O96": 2.03, "Si111–O96": 2.16, "Mo150–F151": 2.03}, "height_of_its_Mo_above_the_undisturbed_layer's_highest_heavy_atom_Å": -0.6, "bonded_neighbours_Å": {"O96": "Si74 1.68, Si111 2.16, Mo150 2.03", "Si111": "C120 1.85, C116 1.87, C112 1.87, F151 1.99, O96 2.16", "Mo150": "F152 1.85, F154 1.85, F156 1.85, F153 1.85, F155 1.88, F151 2.03, O96 2.03", "F151": "Si111 1.99, Mo150 2.03"}, "bader_charges_e": {"O96": -1.41, "Si111": 2.95, "Mo150": 3.16, "F151": -0.73}, "gap_eV": {"r²SCAN+rVV10": 1.44, "HSE06-D3(BJ)": 2.28}, "dipole_e_Å": -0.16}, {"state": "the products on the surface", "energy_eV": -0.53, "lengths_Å": {"Si111–F151": 1.64, "Mo150–O96": 1.82, "Si111–O96": 3.73, "Mo150–F151": 3.35}, "height_of_its_Mo_above_the_undisturbed_layer's_highest_heavy_atom_Å": -0.6, "bonded_neighbours_Å": {"O96": "Si74 1.66, Mo150 1.82", "Si111": "F151 1.64, C116 1.84, C120 1.84, C112 1.85", "Mo150": "O96 1.82, F156 1.83, F154 1.83, F152 1.85, F153 1.85, F155 1.87", "F151": "Si111 1.64"}, "bader_charges_e": {"O96": -1.23, "Si111": 3.05, "Mo150": 3.19, "F151": -0.88}, "gap_eV": {"r²SCAN+rVV10": 1.45, "HSE06-D3(BJ)": 2.3}, "dipole_e_Å": -0.35}, {"state": "the surface without what leaves", "energy_eV": -0.23, "lengths_Å": {"Mo150–O96": 1.81}, "height_of_its_Mo_above_the_undisturbed_layer's_highest_heavy_atom_Å": -0.7, "bonded_neighbours_Å": {"O96": "Si74 1.67, Mo150 1.81", "Mo150": "O96 1.81, F154 1.83, F153 1.84, F152 1.85, F155 1.86, F156 1.86"}, "bader_charges_e": {"O96": -1.21, "Mo150": 3.18}, "gap_eV": {"r²SCAN+rVV10": 1.26, "HSE06-D3(BJ)": 2.1}, "dipole_e_Å": -0.16}], "positions_Å": {"the reaction's top": "Si74 7.33 1.97 14.80; O96 6.77 2.94 16.06; Si111 4.77 3.73 16.03; C112 4.07 2.34 15.00; C116 3.58 3.72 17.47; C120 4.63 5.19 14.90; Mo150 7.44 3.33 17.94; F151 6.00 4.62 17.32; F152 8.17 2.35 19.32; F153 8.90 2.49 17.16; F154 5.96 2.30 18.33; F155 8.48 4.82 17.46; F156 7.09 4.43 19.39"}}], "rates": {"celsius": [250, 400, 550], "gas_pressure_Pa": 10, "log10_collisions_with_a_site_per_second": [4.2, 4.1, 4.1], "the_whole_molecule": {"vibrations": "estimated", "entropy_of_adsorption_J_per_mol_K_at_400_C_and_1_bar": -142, "desorption": {"log10_rate_constant_per_second": {"r²SCAN+rVV10": ["at once", "at once", "at once"], "rev-vdW-DF2": ["at once", "at once", "at once"], "optB88-vdW": [12.4, 13.1, "at once"], "HSE06-D3(BJ)": ["at once", "at once", "at once"]}}, "log10_share_of_sites_taken_if_it_did_not_react": {"r²SCAN+rVV10": [-9.0, -9.6, -9.9], "rev-vdW-DF2": [-9.9, -10.3, -10.4], "optB88-vdW": [-8.2, -8.9, -9.4], "HSE06-D3(BJ)": [-8.9, -9.5, -9.8], "spread": [1.7, 1.4, 1.0]}}, "reactions": [{"equation": "O–H* + MoF₆ → O–MoF₅* + HF", "vibrations": "estimated", "over_its_transition_state_from_the_bound_molecule": {"log10_prefactor_per_second_at_400_C": 12.4, "log10_rate_constant_per_second": {"r²SCAN+rVV10": [-4.8, -1.0, 1.5], "rev-vdW-DF2": [-6.8, -2.5, 0.2], "optB88-vdW": [-6.2, -2.1, 0.6], "HSE06-D3(BJ)": [-8.0, -3.5, -0.6], "spread": [3.2, 2.5, 2.1]}}, "log10_rate_per_site_per_second_if_it_were_the_only_reaction": {"r²SCAN+rVV10": [-13.8, -10.6, -8.4], "rev-vdW-DF2": [-16.6, -12.8, -10.2], "optB88-vdW": [-14.4, -11.0, -8.8], "HSE06-D3(BJ)": [-16.9, -13.0, -10.4], "spread": [3.1, 2.4, 2.0]}}, {"equation": "MoF₆ → MoF₅* + F*"}, {"equation": "O–[C₃H₉Si]* + MoF₆ → O–MoF₅* + [C₃H₉Si]F, where the inhibitor's group is in square brackets", "vibrations": "estimated", "over_its_transition_state_from_the_bound_molecule": {"log10_prefactor_per_second_at_400_C": 12.4, "arrhenius_activation_energy_eV_at_400_C": {"r²SCAN+rVV10": 1.72, "rev-vdW-DF2": 1.94, "optB88-vdW": 1.85, "HSE06-D3(BJ)": 2.06}, "log10_rate_constant_per_second": {"r²SCAN+rVV10": [-4.2, -0.5, 1.8], "rev-vdW-DF2": [-6.3, -2.2, 0.5], "optB88-vdW": [-5.5, -1.5, 1.0], "HSE06-D3(BJ)": [-7.5, -3.1, -0.3], "spread": [3.3, 2.6, 2.1]}}, "log10_reverse_rate_constant_per_second": {"r²SCAN+rVV10": [-5.0, -0.9, 1.6], "rev-vdW-DF2": [-5.2, -1.1, 1.5], "optB88-vdW": [-5.9, -1.6, 1.1], "HSE06-D3(BJ)": [-7.8, -3.1, -0.1], "spread": [2.8, 2.2, 1.7]}, "desorption_of_its_by_product": "at once", "log10_chance_that_a_colliding_molecule_reacts_before_it_leaves": {"r²SCAN+rVV10": [-17.4, -14.2, -12.2], "rev-vdW-DF2": [-20.4, -16.5, -14.0], "optB88-vdW": [-17.9, -14.6, -12.4], "HSE06-D3(BJ)": [-20.6, -16.7, -14.2], "spread": [3.2, 2.5, 2.0]}, "log10_rate_per_site_per_second_if_it_were_the_only_reaction": {"r²SCAN+rVV10": [-13.2, -10.1, -8.1], "rev-vdW-DF2": [-16.2, -12.4, -9.9], "optB88-vdW": [-13.7, -10.4, -8.3], "HSE06-D3(BJ)": [-16.4, -12.6, -10.1], "spread": [3.2, 2.5, 2.0]}}]}}, "on_the_layer_with_one_molecule_missing": {"the_layer_alone": {"room_above_the_roomiest_site_Å": 4.3, "gap_eV": {"r²SCAN+rVV10": 5.64, "HSE06-D3(BJ)": 6.53}, "band_edges_from_the_vacuum_eV": {"r²SCAN+rVV10": {"highest_filled": -7.07, "lowest_empty": -1.43}, "HSE06-D3(BJ)": {"highest_filled": -7.71, "lowest_empty": -1.18}}, "dipole_e_Å": -0.1}, "binding": {"value": {"quantity": "adsorption energy of the whole precursor, which is negative where it binds", "eV": {"r²SCAN+rVV10": -0.41, "HSE06-D3(BJ)": -0.45, "optB88-vdW": -0.52, "rev-vdW-DF2": -0.32}, "agreement": "The slab's 4 methods with dispersion agree on the sign, and span 0.20 eV, or 49% of r²SCAN+rVV10's value."}, "held_by": "no bond or hydrogen bond, going by distances", "shortest_distances_Å": {"its F to an inhibitor's H": 2.35}, "height_of_its_Mo_above_the_undisturbed_layer's_highest_heavy_atom_Å": 0.1, "bader_charge_of_the_bound_molecule_e": -0.05}, "reactions": [{"sort": "exchange of its F with the face's O–H", "equation": "O–H* + MoF₆ → O–MoF₅* + HF", "outcome": "DFT converged a saddle, which in the learned potential leads from the whole precursor to the products. On the way in between the inhibitors, the potential found no hump that lay above both its own top of the reaction and a level 1.1 eV under the gas.", "values": [{"quantity": "energy of the saddle, from the layer and the gas apart", "eV": {"r²SCAN+rVV10": 0.52, "HSE06-D3(BJ)": 0.7, "optB88-vdW": 0.6, "rev-vdW-DF2": 0.77}, "agreement": "The slab's 4 methods with dispersion agree on the sign, and span 0.25 eV, or 48% of r²SCAN+rVV10's value."}, {"quantity": "barrier, from the bound precursor to the saddle", "eV": {"r²SCAN+rVV10": 0.93, "HSE06-D3(BJ)": 1.15, "optB88-vdW": 1.12, "rev-vdW-DF2": 1.09}, "agreement": "The slab's 4 methods with dispersion span 0.22 eV, or 24% of r²SCAN+rVV10's value."}, {"quantity": "reaction energy with all the products on the surface, from the layer and the gas apart", "eV": {"r²SCAN+rVV10": -0.17, "HSE06-D3(BJ)": -0.18, "optB88-vdW": -0.23, "rev-vdW-DF2": -0.03}, "agreement": "The slab's 4 methods with dispersion agree on the sign, and span 0.20 eV, or 118% of r²SCAN+rVV10's value."}, {"quantity": "reaction energy with its last product in the gas, from the layer and the gas apart", "eV": {"r²SCAN+rVV10": 0.18, "HSE06-D3(BJ)": 0.05, "optB88-vdW": 0.1, "rev-vdW-DF2": 0.25}, "agreement": "The slab's 4 methods with dispersion agree on the sign, and span 0.20 eV, or 111% of r²SCAN+rVV10's value."}], "states": [{"state": "the reaction's top", "energy_eV": 0.52, "lengths_Å": {"H98–F140": 1.12, "Mo138–O97": 2.06, "O97–H98": 1.26, "Mo138–F140": 2.17}, "height_of_its_Mo_above_the_undisturbed_layer's_highest_heavy_atom_Å": -0.4, "bonded_neighbours_Å": {"O97": "H98 1.26, Si79 1.65, Mo138 2.06", "H98": "F140 1.12, O97 1.26", "Mo138": "F141 1.84, F142 1.84, F139 1.84, F144 1.84, F143 1.85, F140 2.17, O97 2.06", "F140": "H98 1.12, Mo138 2.17"}, "bader_charges_e": {"O97": -1.38, "H98": 0.7, "Mo138": 3.17, "F140": -0.68}, "gap_eV": {"r²SCAN+rVV10": 1.34, "HSE06-D3(BJ)": 2.21}, "dipole_e_Å": -0.36}, {"state": "the products on the surface", "energy_eV": -0.17, "lengths_Å": {"H98–F140": 0.95, "Mo138–O97": 1.86, "O97–H98": 2.82, "Mo138–F140": 3.51}, "height_of_its_Mo_above_the_undisturbed_layer's_highest_heavy_atom_Å": -0.5, "bonded_neighbours_Å": {"O97": "Si79 1.66, Mo138 1.86", "H98": "F140 0.95", "Mo138": "F142 1.82, F141 1.83, F144 1.85, F139 1.85, F143 1.86, O97 1.86", "F140": "H98 0.95"}, "bader_charges_e": {"O97": -1.27, "H98": 0.73, "Mo138": 3.19, "F140": -0.77}, "gap_eV": {"r²SCAN+rVV10": 1.63, "HSE06-D3(BJ)": 2.48}, "dipole_e_Å": -0.61}, {"state": "the surface without what leaves", "energy_eV": 0.18, "lengths_Å": {"Mo138–O97": 1.83}, "height_of_its_Mo_above_the_undisturbed_layer's_highest_heavy_atom_Å": -0.5, "bonded_neighbours_Å": {"O97": "Si79 1.66, Mo138 1.83", "Mo138": "O97 1.83, F142 1.84, F144 1.84, F141 1.84, F143 1.85, F139 1.85"}, "bader_charges_e": {"O97": -1.25, "Mo138": 3.19}, "gap_eV": {"r²SCAN+rVV10": 1.6, "HSE06-D3(BJ)": 2.46}, "dipole_e_Å": -0.41}], "positions_Å": {"the reaction's top": "Si79 11.23 6.61 14.82; O97 11.52 5.43 15.93; H98 10.67 4.76 16.56; Mo138 12.33 5.65 17.81; F139 13.26 6.83 18.87; F140 10.55 4.43 17.62; F141 10.99 6.90 17.91; F142 11.98 4.97 19.48; F143 13.73 6.16 16.72; F144 13.08 3.99 17.56"}}, {"sort": "scission of its Mo–F bond", "equation": "MoF₆ → MoF₅* + F*", "outcome": "DFT converged a saddle, which in the learned potential leads from the whole precursor to the products. On the way in between the inhibitors, the potential found no hump that lay above both its own top of the reaction and a level 1.1 eV under the gas.", "doubts": ["Some of these results are doubtful; see the notes after them."], "values": [{"quantity": "energy of the saddle, from the layer and the gas apart", "eV": {"r²SCAN+rVV10": 0.1, "HSE06-D3(BJ)": 0.3, "optB88-vdW": 0.19, "rev-vdW-DF2": 0.42}, "agreement": "The slab's 4 methods with dispersion agree on the sign, and span 0.32 eV, or 320% of r²SCAN+rVV10's value."}, {"quantity": "barrier, from the bound precursor to the saddle", "eV": {"r²SCAN+rVV10": 0.52, "HSE06-D3(BJ)": 0.75, "optB88-vdW": 0.71, "rev-vdW-DF2": 0.74}, "agreement": "The slab's 4 methods with dispersion span 0.23 eV, or 44% of r²SCAN+rVV10's value."}, {"quantity": "reaction energy with all the products on the surface, from the layer and the gas apart", "eV": {"r²SCAN+rVV10": -0.76, "HSE06-D3(BJ)": -0.66, "optB88-vdW": -0.74, "rev-vdW-DF2": -0.48}, "agreement": "The slab's 4 methods with dispersion agree on the sign, and span 0.28 eV, or 37% of r²SCAN+rVV10's value."}], "states": [{"state": "the reaction's top", "energy_eV": 0.1, "lengths_Å": {"Mo138–O80": 1.93, "F139–Si75": 1.65, "Mo138–F139": 2.32, "O80–Si75": 2.21}, "height_of_its_Mo_above_the_undisturbed_layer's_highest_heavy_atom_Å": -0.9, "bonded_neighbours_Å": {"Si75": "O73 1.61, O64 1.64, O89 1.64, O80 2.21, F139 1.65", "O80": "Si79 1.66, Si75 2.21, Mo138 1.93", "Mo138": "F143 1.83, F140 1.84, F141 1.84, F142 1.85, F144 1.86, F139 2.32, O80 1.93", "F139": "Si75 1.65, Mo138 2.32"}, "bader_charges_e": {"Si75": 3.36, "O80": -1.35, "Mo138": 3.16, "F139": -0.83}, "gap_eV": {"r²SCAN+rVV10": 1.54, "HSE06-D3(BJ)": 2.38}, "dipole_e_Å": -0.33}, {"state": "the products on the surface", "energy_eV": -0.76, "lengths_Å": {"Mo138–O80": 1.83, "F139–Si75": 1.57, "Mo138–F139": 3.28, "O80–Si75": 3.37}, "height_of_its_Mo_above_the_undisturbed_layer's_highest_heavy_atom_Å": -0.5, "bonded_neighbours_Å": {"Si75": "F139 1.57, O73 1.60, O64 1.61, O89 1.63", "O80": "Si79 1.68, Mo138 1.83", "Mo138": "F141 1.83, F143 1.83, F142 1.84, F140 1.85, F144 1.88, O80 1.83", "F139": "Si75 1.57"}, "bader_charges_e": {"Si75": 3.37, "O80": -1.24, "Mo138": 3.18, "F139": -0.86}, "gap_eV": {"r²SCAN+rVV10": 1.52, "HSE06-D3(BJ)": 2.39}, "dipole_e_Å": -0.43}], "notes_on_the_results": {"doubts": ["Its saddle is so flat that the precursor's and the reacting atoms' vibrations show no unstable mode, so it may be only a shoulder."]}}, {"sort": "an attack across the Si–O bond that anchors the inhibitor", "equation": "O–[C₃H₉Si]* + MoF₆ → O–MoF₅* + [C₃H₉Si]F"}], "rates": {"celsius": [250, 400, 550], "gas_pressure_Pa": 10, "log10_collisions_with_a_site_per_second": [4.2, 4.1, 4.1], "the_whole_molecule": {"vibrations": "estimated", "entropy_of_adsorption_J_per_mol_K_at_400_C_and_1_bar": -142, "desorption": {"log10_rate_constant_per_second": {"r²SCAN+rVV10": [12.7, "at once", "at once"], "rev-vdW-DF2": ["at once", "at once", "at once"], "optB88-vdW": [11.7, 12.5, 13.0], "HSE06-D3(BJ)": [12.4, 13.1, "at once"]}}, "log10_share_of_sites_taken_if_it_did_not_react": {"r²SCAN+rVV10": [-8.5, -9.2, -9.6], "rev-vdW-DF2": [-9.4, -9.9, -10.1], "optB88-vdW": [-7.5, -8.4, -8.9], "HSE06-D3(BJ)": [-8.2, -8.9, -9.4], "spread": [1.9, 1.5, 1.2]}}, "reactions": [{"equation": "O–H* + MoF₆ → O–MoF₅* + HF", "vibrations": "calculated and estimated", "over_its_transition_state_from_the_bound_molecule": {"log10_prefactor_per_second_at_400_C": 11.2, "arrhenius_activation_energy_eV_at_400_C": {"r²SCAN+rVV10": 0.83, "rev-vdW-DF2": 0.98, "optB88-vdW": 1.02, "HSE06-D3(BJ)": 1.05}, "log10_rate_constant_per_second": {"r²SCAN+rVV10": [3.3, 5.0, 6.2], "rev-vdW-DF2": [1.8, 3.9, 5.2], "optB88-vdW": [1.4, 3.6, 5.0], "HSE06-D3(BJ)": [1.1, 3.4, 4.8], "spread": [2.2, 1.6, 1.4]}}, "log10_reverse_rate_constant_per_second": {"r²SCAN+rVV10": [6.1, 7.7, 8.7], "rev-vdW-DF2": [5.1, 6.9, 8.1], "optB88-vdW": [4.8, 6.6, 7.8], "HSE06-D3(BJ)": [4.2, 6.2, 7.5], "spread": [1.9, 1.5, 1.2]}, "desorption_of_its_by_product": "at once", "log10_chance_that_a_colliding_molecule_reacts_before_it_leaves": {"r²SCAN+rVV10": [-9.4, -8.3, -7.5], "rev-vdW-DF2": [-11.8, -10.1, -9.0], "optB88-vdW": [-10.3, -8.9, -8.0], "HSE06-D3(BJ)": [-11.2, -9.7, -8.6], "spread": [2.4, 1.8, 1.5]}, "log10_rate_per_site_per_second_if_it_were_the_only_reaction": {"r²SCAN+rVV10": [-5.2, -4.1, -3.4], "rev-vdW-DF2": [-7.6, -6.0, -4.9], "optB88-vdW": [-6.1, -4.8, -3.9], "HSE06-D3(BJ)": [-7.0, -5.5, -4.5], "spread": [2.4, 1.9, 1.5]}}, {"equation": "MoF₆ → MoF₅* + F*", "note": "By r²SCAN+rVV10 at 250 °C its product mostly falls back, so its rate rests on the assumed further step, and would be higher if that is quicker.", "vibrations": "estimated", "over_its_transition_state_from_the_bound_molecule": {"log10_prefactor_per_second_at_400_C": 11.2, "log10_rate_constant_per_second": {"r²SCAN+rVV10": [6.7, 7.7, 8.4], "rev-vdW-DF2": [4.6, 6.1, 7.0], "optB88-vdW": [4.9, 6.3, 7.2], "HSE06-D3(BJ)": [4.5, 6.0, 7.0], "spread": [2.2, 1.7, 1.4]}}, "log10_rate_per_site_per_second_if_it_were_the_only_reaction": {"r²SCAN+rVV10": [-6.2, -7.8, -8.8], "rev-vdW-DF2": [-8.9, -9.9, -10.5], "optB88-vdW": [-6.4, -7.9, -8.9], "HSE06-D3(BJ)": [-7.1, -8.5, -9.4], "spread": [2.7, 2.1, 1.7]}}, {"equation": "O–[C₃H₉Si]* + MoF₆ → O–MoF₅* + [C₃H₉Si]F, where the inhibitor's group is in square brackets", "vibrations": "estimated", "over_its_transition_state_from_the_bound_molecule": {"log10_prefactor_per_second_at_400_C": 11.2, "log10_rate_constant_per_second": {"r²SCAN+rVV10": [-2.3, 0.7, 2.6], "rev-vdW-DF2": [-4.7, -1.2, 1.1], "optB88-vdW": [-4.2, -0.7, 1.5], "HSE06-D3(BJ)": [-6.4, -2.5, 0.0], "spread": [4.1, 3.2, 2.6]}}, "log10_rate_per_site_per_second_if_it_were_the_only_reaction": {"r²SCAN+rVV10": [-10.8, -8.5, -6.9], "rev-vdW-DF2": [-14.1, -11.0, -9.0], "optB88-vdW": [-11.7, -9.1, -7.5], "HSE06-D3(BJ)": [-14.6, -11.4, -9.3], "spread": [3.8, 2.9, 2.4]}}]}}, "run_times": ["annealing of the layer with the learned potential PET-MAD and D3(BJ), 2 runs (137 to 149 atoms): 374 to 556 s each on 16 vCPUs (AMD EPYC).", "search for the precursor's poses on the layer with the learned potential PET-MAD and D3(BJ), 2 runs (144 to 156 atoms): 712 to 1,269 s each on 16 vCPUs (AMD EPYC).", "search for the precursor's reaction in the layer with the learned potential PET-MAD and D3(BJ), 6 runs (144 to 156 atoms): 1,926 to 4,165 s each on 16 vCPUs (AMD EPYC, Intel Xeon).", "r²SCAN+rVV10 relaxation of a molecule in the DFT code, with the learned potential PET-MAD choosing the steps, 4 runs (2 to 14 atoms): 30 to 57 s each on 8 vCPUs (AMD EPYC).", "r²SCAN+rVV10 single point of a molecule in the DFT code, with a search for lower electronic states, 4 runs (2 to 14 atoms): 26 to 59 s each on 8 vCPUs (AMD EPYC).", "r²SCAN+rVV10 relaxation, with the learned potential PET-MAD choosing the steps, 26 runs (130 to 156 atoms): 33 to 165 s each on 16 vCPUs (AMD EPYC, Intel Xeon).", "anneals by molecular dynamics, and relaxations with a learned potential, and not DFT, 10 runs (144 to 156 atoms): 90 to 191 s each on one shared H100.", "r²SCAN+rVV10 single point, with a search for lower electronic states, 20 runs (130 to 156 atoms): 99 to 156 s each on 16 vCPUs (AMD EPYC).", "r²SCAN+rVV10 search for a saddle in the DFT code, with the learned potential PET-MAD choosing the steps, 9 runs (144 to 156 atoms): 139 to 742 s each on 16 vCPUs (AMD EPYC, Intel Xeon).", "rev-vdW-DF2 single point, with a search for lower electronic states, 2 runs (137 to 149 atoms): 62 to 73 s each on 16 vCPUs (AMD EPYC).", "optB88-vdW single point, with a search for lower electronic states, 2 runs (137 to 149 atoms): 64 to 74 s each on 16 vCPUs (AMD EPYC).", "HSE06-D3(BJ) single point, with a search for lower electronic states, 2 runs (137 to 149 atoms): 18 to 19 s each on one H200.", "rev-vdW-DF2 single point of a molecule in the DFT code, with a search for lower electronic states, 4 runs (2 to 14 atoms): 16 to 48 s each on 8 vCPUs (AMD EPYC).", "optB88-vdW single point of a molecule in the DFT code, with a search for lower electronic states, 4 runs (2 to 14 atoms): 19 to 43 s each on 8 vCPUs (AMD EPYC).", "HSE06-D3(BJ) single point of a molecule in the DFT code, with a search for lower electronic states (7 atoms): 9 s on one H200.", "HSE06-D3(BJ) single point of a molecule in the DFT code, with a search for lower electronic states, 3 runs (2 to 14 atoms): 21 to 55 s each on 8 vCPUs (AMD EPYC).", "rev-vdW-DF2 single points on 9 structures in the DFT code, with a search for lower electronic states, 2 runs (144 to 156 atoms): 604 to 659 s each on 16 vCPUs (AMD EPYC).", "optB88-vdW single points on 9 structures in the DFT code, with a search for lower electronic states, 2 runs (144 to 156 atoms): 594 to 867 s each on 16 vCPUs (AMD EPYC).", "HSE06-D3(BJ) single points on 9 structures in the DFT code, with a search for lower electronic states, 2 runs (144 to 156 atoms): 125 to 176 s each on one H200.", "r²SCAN+rVV10 force constants by finite differences in the DFT code, 4 runs (137 to 144 atoms): 153 to 1,049 s each on 16 vCPUs (AMD EPYC, Intel Xeon).", "r²SCAN+rVV10 force constants by finite differences in the DFT code (7 atoms): 161 s on 8 vCPUs (AMD EPYC)."]}